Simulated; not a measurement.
{"formula": "SrBiSe2F", "space_group": "P4/nmm", "property": "surface energy and band edges", "of": {"face": "(1 1 2)", "termination": "Se (out of SrSe), with Bi at 0.16 Å, half a plane of F at 0.79 Å, Se at 1.14 Å, Sr (out of SrSe) at 1.63 Å and SrSe at 2.69 Å beneath it as cut"}, "method": {"name": "r²SCAN+rVV10 on a slab, with HSE06 for the band edges that are marked so", "program": "dft", "known_error": "In our tests on ten faces, ionisation energies were on average 0.4 eV off in HSE06 and 0.8 in r²SCAN, and up to 1.1 and 1.7 too low (MgO), and seven faces' affinities 0.3 and 0.4 eV off on average, and up to 0.9 and 1.2; the surface energy is untested."}, "notes": ["Layers, chains or molecules can stay where the learned potential left them, with forces under the limit, so the outer atoms' moves are unsure.", "The cut isn't flat, but goes round some atoms.", "The cut breaks 4.4 Bi–Se (2.96 Å), 4.4 Sr–F (2.49 Å) and 4.4 Sr–Se (3.21 Å) bonds per nm², besides 4.4 Bi–Se (3.44 Å) contacts, for the two new faces together.", "The slab is bare and stoichiometric. A learned potential (PET-OMat) chose its cut and starting positions, from which r²SCAN+rVV10 relaxed it, with its middle held. A reconstruction may have been missed.", "The remaining notes are on the crystal's structure and ground state.", "The ground state's two gaps alone don't show whether spin–orbit coupling has inverted the bands.", "Without spin–orbit coupling, the gap in r²SCAN+rVV10 of a compound of Pb, Bi or Po can be far wider than the real one, as it is in PbTe and Bi₂Te₃.", "With spin–orbit coupling a gap in r²SCAN+rVV10 is usually too narrow, unless the bands are inverted, so it needn't be nearer the real one than the gap without."], "caution": "Some of these results are doubtful; see the notes after them.", "structure": {"origin_choice": 2, "cell": {"a": 4.143, "c": 14.498}, "sites": [["Sr", "2c", 0.25, 0.25, 0.0959], ["Bi", "2c", 0.25, 0.25, 0.6334], ["Se", "2c", 0.25, 0.25, 0.396], ["Se", "2c", 0.25, 0.25, 0.8141], ["F", "2a", 0.75, 0.25, 0]], "relaxed_in": "r²SCAN+rVV10", "starting_structure": "a calculated one, made by putting other elements into a structure from the Materials Project or the Crystallography Open Database and relaxing it with the learned potential PET-OMat", "slab": {"atoms": 60, "thickness_A": 16.3, "surface_cell": {"a": 5.86, "b": 15.64, "gamma": 90.0}}}, "values": {"surface_energy_J_per_m2": 0.59, "ionisation_energy_eV": 5.23, "electron_affinity_eV": 4.39, "ionisation_energy_hse06_eV": 5.34, "electron_affinity_hse06_eV": 4.33, "gap_at_face_eV": 0.84, "tensile_surface_stress_averaged_over_directions_N_per_m": 0.0, "outer_atoms_move_out_from_slab_middle_A": {"Se": -0.17}}, "ground_state": {"method": "r²SCAN+rVV10", "program": "dft", "energy_above_hull_meV_per_atom": 7, "magnetic_order": "none"}, "notes_on_the_results": {"notes": ["The final run, on a finer mesh than the relaxation's, leaves forces of up to 0.12 eV/Å, so the moves are rough.", "The values leave out spin–orbit coupling, which takes the crystal's gap from 0.84 to 0.36 eV, and can move both band edges. If it inverts the bands, the real face may have states that cross the gap.", "Another cut of this face gives 0.54 J/m²."]}, "run_times": {"this_property": ["The learned potential PET-OMat, first guess at the structure, which DFT may not use (10 atoms): 8 s on 4 vCPUs (AMD EPYC).", "The learned potential PET-OMat, screening and relaxations of candidate slabs, 3 runs (at most 128 atoms): from 70 s (1 face) to 7.9 min (14 faces) on 16 vCPUs (AMD EPYC), summing to 10 min.", "r²SCAN+rVV10 relaxation in a fixed cell (10 atoms, 36 k-points, cell with vacuum, 5 steps): 26 s on 4 vCPUs (Intel Xeon Platinum 8488C).", "r²SCAN+rVV10 relaxation in a fixed cell, 8 runs (cell with vacuum): from 13 s (20 atoms, 36 k-points, 2 steps) to 2.6 min (60 atoms, 8 k-points, 6 steps) on 16 vCPUs (AMD EPYC), summing to 12 min.", "r²SCAN+rVV10 single point, 6 runs: from 8 s (10 atoms, 16 k-points, cell with vacuum) to 24 s (10 atoms, 130 k-points) on 4 vCPUs, summing to 2.0 min.", "r²SCAN+rVV10 single point, 10 runs (cell with vacuum): from 20 s (40 atoms, 6 k-points) to 63 s (60 atoms, 10 k-points) on 16 vCPUs (AMD EPYC), summing to 6.6 min.", "r²SCAN+rVV10 single point with band energies, 4 runs (cell with vacuum): from 20 s (20 atoms, 49 k-points, bands at 23 k-points) to 2.6 min (60 atoms, 10 k-points, bands at 22 k-points) on 16 vCPUs (AMD EPYC), summing to 6.4 min.", "r²SCAN+rVV10 single point with band energies (10 atoms, 98 k-points, bands at 1 k-point): 11 s on 4 vCPUs (AMD EPYC).", "HSE06 single point with band energies (10 atoms, 98 k-points, bands at 2 k-points): 44 s on 16 vCPUs (AMD EPYC).", "HSE06 single point, 4 runs (cell with vacuum): from 16 s (10 atoms, 16 k-points) to 3.4 min (40 atoms, 6 k-points) on 16 vCPUs (AMD EPYC), summing to 9.4 min.", "Together these used 12 vCPU-hours.", "These runs were for 5 cuts of its faces together."]}}